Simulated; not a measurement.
{"material": "amorphous SiO₂/largely crystalline HfO₂ with an oxide layer of 50% Ce and 50% Yb, at 3.6×10¹⁴ cations/cm²", "family": "thinner and thicker dipole layers between amorphous silica and largely crystalline hafnia", "design": {"dopant": "Ce", "codopant": "Yb", "share": 50, "cations": 4}, "added_cations_1e14_per_cm2": {"Ce": 1.81, "Yb": 1.81}, "method": "Learned potentials made this structure. NEP89 quenched the two films, and PET-MAD relaxed them, and then, with every mass set to 25 u, melted the middle of the stack at 5000 K, held it at 3200 K for 4.5 ps, cooled it to 1400 K in 9 ps and then to 100 K, and relaxed it. r²SCAN in VASP at 420 eV (PAW, Γ point, dipole correction) then relaxed it for up to 12 steps, towards 0.12 eV/Å. Atoms tagged 0 stayed where the potentials put them, and those tagged 2 moved as one body. A threshold shift is the vacuum step of a blank, which is the same stack with a layer of HfO₂, less this stack's. The learned potential is poor for open 4f shells, so it melted Lu in place of Yb, and only the DFT relaxation tells the two apart. There Yb is trivalent, with its 4f electrons held in the core, so their levels are left out of the gap. Our DFT code has no PAW file of Eu, Gd or Yb with 4f in the core, so VASP calculated these cells. The undoped ones are our DFT code's. The blank's layer has as many cations as this one. What HSE06 adds to the blank is taken from a blank with eight. No cell was tested for whether bonds still join the silica to the hafnia.", "check_against_measurements": "At this dose the method failed its check. With La, Al and Y, mean shifts from the blank were 0.165 V off, where predicting no shift gives 0.166, though the three came out in the measured order. From the stack with no layer, which wasn't the check's zero, they were 0.05 V off. The measured values were interpolated or scaled from other doses, and the other elements and quantities are unchecked at this one. No measured shift was compared for Ce. No measured shift was compared for Yb.", "limits": "There is no silicon channel, gate metal or fixed charge, and the layer was put at the interface by hand. The potentials have no explicit long-range electrostatics. PET-MAD's energies favour large dipoles more than r²SCAN's do, so it probably exaggerates differences between layers. The slab's free faces can set its gap. The melt's height is fixed by an assumed volume for each oxide, which the added thickness mostly repeats.", "note": "This is one small glass. Its step scatters from glass to glass by 0.6 to 1.2 V, depending on the layer, so only the mean of many is a prediction. A state's shares are of its weight inside VASP's PAW spheres, and another division would give other shares.", "zero_of_the_shifts": "The blank only adds HfO₂ to HfO₂, which should shift nothing, yet its vacuum step lies 0.21 ± 0.05 V from that of the stack with no layer, for an unknown cause. So the zero of these shifts is unsure by about that much, and those from the blank were mostly more negative than the measured ones.", "threshold_shift_of_all_cells_V": {"mean": -0.228, "standard_error": 0.074, "cells": 122, "mean_from_the_stack_with_no_layer": -0.015}, "r2SCAN": {"vacuum_step_hafnia_less_silica_eV": -2.167, "slab_gap_eV": 1.461, "highest_filled_state_shares": {"O": 0.9, "Si": 0.0, "Hf": 0.01, "Yb": 0.08, "Ce": 0.0}, "lowest_empty_state_shares": {"O": 0.01, "Si": 0.0, "Hf": 0.0, "Yb": 0.0, "Ce": 0.99}, "threshold_shift_V": 0.087, "largest_force_left_eV_per_angstrom": 0.185, "dopants": {"Ce": {"effective_coordination_number": 5.26, "oxygen_bond_angstrom": 2.243, "share_of_its_oxygens_on_Si": 0.1, "share_of_its_oxygens_on_Hf": 0.8}, "Yb": {"effective_coordination_number": 4.34, "oxygen_bond_angstrom": 2.133, "share_of_its_oxygens_on_Si": 0.89, "share_of_its_oxygens_on_Hf": 0.44}}, "Si_O_Si_bridges": 41, "oxygens_on_one_Si": 14, "O_O_bonds": 0}, "structure_from_the_learned_potentials": {"cell_angstrom": [10.5, 10.5, 28.0], "elements": "O O O O O Si O Si O O O O Si O Si O Si O Si O O O O Si O Si Si Si O Si O O O Si O Si Si O Si Si O O Si O O Si O Si O O O O O O O Si Si O O O O Si O O O O O O Si O O Si O Hf O O O O Hf Hf O O Hf O O Hf O O Hf O Hf O O O O O Hf O Hf O O O O O O O Hf O O O Hf Hf Hf O O Hf O Hf Hf O O O Hf Hf Hf O O O O O O Hf Hf Hf O O Hf O O O O O O Hf Yb O O Ce Ce O O Yb O O O", "tags": "00010111010101100110000000010110111000000010110111001100010111111011110112222121121122112121222212112222122121122112121222111122211211121111121211111111111", "positions_angstrom": [[1.98, 3.914, 7.999], [7.871, 2.614, 8.117], [5.545, 5.747, 6.621], [3.544, 4.918, 10.734], [4.013, 0.08, 6.041], [9.914, 4.285, 15.738], [1.02, 4.692, 10.257], [2.289, 3.936, 11.003], [9.98, 6.447, 5.239], [0.149, 4.055, 14.357], [4.756, 4.007, 8.388], [8.075, 10.026, 12.521], [0.583, 4.335, 8.728], [6.647, 10.47, 10.236], [1.612, 7.979, 12.867], [0.914, 9.46, 8.978], [7.845, 2.907, 6.502], [0.067, 1.814, 13.003], [2.837, 1.044, 9.878], [8.814, 4.104, 5.98], [8.344, 1.584, 5.666], [6.611, 7.559, 8.298], [1.002, 4.284, 5.585], [5.262, 9.753, 6.657], [1.362, 9.98, 6.464], [8.335, 0.04, 6.189], [10.143, 5.045, 6.079], [1.003, 9.537, 10.595], [5.351, 8.254, 6.033], [6.464, 7.214, 9.869], [10.122, 9.459, 11.437], [2.798, 0.661, 8.292], [8.249, 3.654, 10.478], [7.683, 0.584, 11.289], [8.849, 1.141, 10.264], [9.176, 7.733, 5.877], [5.084, 4.227, 6.819], [10.095, 8.07, 7.174], [2.203, 3.553, 6.411], [0.196, 9.522, 7.53], [6.27, 3.27, 6.251], [4.989, 9.603, 8.244], [1.079, 2.853, 13.734], [9.394, 0.018, 7.444], [1.585, 0.532, 10.764], [4.901, 4.48, 9.95], [2.123, 1.965, 6.106], [3.77, 6.464, 14.524], [7.641, 7.517, 13.828], [5.366, 8.283, 10.469], [6.756, 10.362, 6.528], [8.835, 9.25, 5.26], [1.049, 9.312, 13.72], [7.212, 1.872, 12.151], [10.26, 2.956, 8.901], [2.582, 0.539, 6.693], [6.294, 7.138, 6.75], [1.976, 8.459, 11.312], [7.734, 7.048, 6.07], [2.627, 6.073, 15.611], [5.65, 3.351, 10.824], [7.081, 3.413, 11.601], [7.888, 7.254, 10.552], [0.365, 6.969, 12.787], [4.121, 0.239, 10.444], [10.331, 5.324, 7.682], [5.852, 5.751, 9.98], [1.969, 3.561, 12.556], [8.806, 2.549, 9.441], [2.818, 2.608, 10.212], [3.7, 4.014, 6.002], [5.25, 9.767, 9.832], [5.322, 10.285, 18.716], [1.812, 7.436, 21.233], [5.31, 0.753, 22.761], [0.062, 1.066, 20.935], [5.309, 3.56, 22.699], [1.66, 2.432, 18.784], [8.813, 2.186, 21.228], [3.504, 9.287, 18.676], [9.947, 2.892, 16.678], [1.81, 0.753, 22.756], [3.411, 3.728, 18.648], [8.844, 10.226, 18.694], [5.313, 8.813, 22.707], [5.313, 7.437, 21.238], [3.478, 7.906, 17.274], [1.826, 10.311, 18.891], [3.563, 10.102, 22.332], [1.796, 7.754, 19.143], [0.064, 10.104, 22.331], [1.721, 2.041, 15.001], [3.561, 1.068, 20.941], [8.812, 6.001, 22.758], [5.307, 6.0, 22.761], [7.066, 8.845, 20.756], [1.896, 1.31, 16.896], [0.062, 6.32, 20.939], [8.817, 1.009, 17.033], [4.652, 5.262, 13.947], [1.81, 6.0, 22.754], [3.561, 6.32, 20.938], [1.808, 3.56, 22.694], [7.061, 6.321, 20.946], [0.195, 0.215, 17.048], [3.555, 3.59, 20.744], [0.059, 4.849, 22.323], [5.453, 7.728, 19.079], [0.061, 8.84, 20.753], [3.916, 5.445, 17.891], [0.023, 3.787, 18.618], [3.558, 4.85, 22.325], [5.31, 2.186, 21.232], [8.882, 2.415, 19.05], [5.535, 0.281, 14.902], [7.063, 10.103, 22.337], [7.212, 2.436, 16.995], [1.81, 2.185, 21.225], [7.096, 9.121, 18.634], [1.815, 8.811, 22.702], [8.81, 3.562, 22.697], [0.057, 3.591, 20.74], [1.926, 6.489, 17.438], [5.267, 6.78, 17.304], [0.167, 9.201, 18.628], [7.227, 7.791, 16.968], [7.06, 3.594, 20.746], [7.062, 1.071, 20.947], [8.813, 8.812, 22.71], [6.629, 5.291, 17.553], [8.902, 0.176, 15.066], [7.06, 4.851, 22.33], [7.185, 3.668, 18.592], [10.032, 0.015, 13.374], [8.706, 7.687, 19.116], [8.816, 0.754, 22.758], [8.82, 6.503, 17.438], [1.686, 4.966, 18.846], [5.316, 2.804, 19.023], [7.116, 10.326, 16.908], [8.876, 4.984, 18.762], [3.57, 8.844, 20.751], [0.051, 7.68, 17.234], [8.813, 7.439, 21.238], [9.002, 7.682, 12.154], [8.536, 5.148, 15.662], [5.133, 7.255, 15.286], [6.903, 9.326, 14.76], [5.28, 1.213, 16.876], [3.034, 7.462, 13.474], [7.284, 4.483, 12.75], [6.708, 5.62, 14.305], [3.533, 2.663, 16.981], [0.195, 5.197, 16.878], [3.395, 0.048, 16.883]]}, "structure_after_r2SCAN": {"cell_angstrom": [10.5, 10.5, 28.0], "elements": "O O O O O Si O Si O O O O Si O Si O Si O Si O O O O Si O Si Si Si O Si O O O Si O Si Si O Si Si O O Si O O Si O Si O O O O O O O Si Si O O O O Si O O O O O O Si O O Si O Hf O O O O Hf Hf O O Hf O O Hf O O Hf O Hf O O O O O Hf O Hf O O O O O O O Hf O O O Hf Hf Hf O O Hf O Hf Hf O O O Hf Hf Hf O O O O O O Hf Hf Hf O O Hf O O O O O O Hf Yb O O Ce Ce O O Yb O O O", "tags": "00010111010101100110000000010110111000000010110111001100010111111011110112222121121122112121222212112222122121122112121222111122211211121111121211111111111", "positions_angstrom": [[1.98, 3.914, 7.999], [7.871, 2.614, 8.117], [5.545, 5.747, 6.621], [3.574, 5.013, 10.645], [4.013, 0.08, 6.041], [9.912, 4.712, 15.479], [1.032, 4.732, 10.236], [2.343, 4.016, 10.931], [9.98, 6.447, 5.239], [0.126, 4.373, 14.108], [4.756, 4.007, 8.388], [8.059, 10.081, 12.447], [0.583, 4.335, 8.728], [6.603, 10.547, 10.196], [1.601, 8.208, 12.856], [0.914, 9.46, 8.978], [7.845, 2.907, 6.502], [0.026, 2.066, 12.84], [2.848, 1.093, 9.861], [8.814, 4.104, 5.98], [8.344, 1.584, 5.666], [6.611, 7.559, 8.298], [1.002, 4.284, 5.585], [5.262, 9.753, 6.657], [1.362, 9.98, 6.464], [8.335, 0.04, 6.189], [10.143, 5.045, 6.079], [0.998, 9.634, 10.56], [5.351, 8.254, 6.033], [6.497, 7.236, 9.863], [10.117, 9.583, 11.407], [2.798, 0.661, 8.292], [8.246, 3.688, 10.491], [7.649, 0.645, 11.235], [8.841, 1.178, 10.253], [9.176, 7.733, 5.877], [5.084, 4.227, 6.819], [10.095, 8.07, 7.174], [2.203, 3.553, 6.411], [0.196, 9.522, 7.53], [6.27, 3.27, 6.251], [4.989, 9.603, 8.244], [1.032, 3.103, 13.585], [9.394, 0.018, 7.444], [1.551, 0.637, 10.722], [4.937, 4.518, 9.921], [2.123, 1.965, 6.106], [3.75, 6.652, 14.385], [7.577, 7.729, 13.761], [5.41, 8.308, 10.486], [6.756, 10.362, 6.528], [8.835, 9.25, 5.26], [1.094, 9.607, 13.632], [7.202, 1.911, 12.145], [10.26, 2.956, 8.901], [2.582, 0.539, 6.693], [6.294, 7.138, 6.75], [1.956, 8.565, 11.28], [7.734, 7.048, 6.07], [2.612, 6.308, 15.489], [5.642, 3.375, 10.819], [7.066, 3.459, 11.605], [7.929, 7.317, 10.534], [0.349, 7.208, 12.91], [4.084, 0.227, 10.451], [10.331, 5.324, 7.682], [5.933, 5.756, 9.999], [2.066, 3.704, 12.494], [8.799, 2.589, 9.437], [2.88, 2.66, 10.19], [3.7, 4.014, 6.002], [5.228, 9.781, 9.824], [5.265, 10.81, 18.386], [1.744, 8.032, 20.924], [5.242, 1.349, 22.451], [-0.006, 1.663, 20.625], [5.241, 4.156, 22.389], [1.585, 2.948, 18.576], [8.745, 2.782, 20.919], [3.469, 9.768, 18.348], [9.882, 3.344, 16.448], [1.742, 1.35, 22.446], [3.355, 4.215, 18.368], [8.763, 10.752, 18.377], [5.246, 9.41, 22.398], [5.245, 8.034, 20.928], [3.43, 8.355, 16.975], [1.78, 10.819, 18.557], [3.495, 10.698, 22.023], [1.736, 8.301, 18.846], [-0.004, 10.7, 22.021], [1.619, 2.337, 14.886], [3.494, 1.664, 20.631], [8.744, 6.597, 22.449], [5.239, 6.596, 22.451], [6.998, 9.442, 20.446], [1.848, 1.716, 16.779], [-0.006, 6.916, 20.629], [8.75, 1.442, 16.671], [4.591, 5.408, 13.853], [1.742, 6.596, 22.444], [3.494, 6.917, 20.629], [1.74, 4.157, 22.384], [6.993, 6.917, 20.636], [0.117, 0.654, 16.785], [3.487, 4.186, 20.434], [-0.009, 5.446, 22.014], [5.374, 8.291, 18.802], [-0.006, 9.437, 20.443], [3.922, 5.947, 17.77], [-0.051, 4.298, 18.338], [3.49, 5.446, 22.015], [5.243, 2.782, 20.922], [8.804, 2.976, 18.797], [5.443, 0.555, 14.612], [6.995, 10.7, 22.027], [7.161, 2.895, 16.697], [1.743, 2.781, 20.915], [7.028, 9.656, 18.335], [1.747, 9.408, 22.393], [8.742, 4.158, 22.388], [-0.011, 4.188, 20.43], [1.857, 6.965, 17.196], [5.214, 7.242, 17.083], [0.086, 9.698, 18.321], [7.149, 8.276, 16.724], [6.992, 4.191, 20.436], [6.994, 1.667, 20.638], [8.746, 9.409, 22.401], [6.582, 5.738, 17.163], [8.867, 0.484, 14.828], [6.992, 5.447, 22.02], [7.127, 4.147, 18.271], [10.065, 0.251, 13.202], [8.665, 8.228, 18.809], [8.749, 1.35, 22.448], [8.761, 6.996, 17.136], [1.63, 5.464, 18.563], [5.267, 3.335, 18.733], [7.038, 10.8, 16.591], [8.801, 5.506, 18.446], [3.502, 9.44, 20.441], [-0.01, 8.142, 16.958], [8.745, 8.036, 20.929], [9.001, 7.825, 12.138], [8.543, 5.577, 15.414], [5.104, 7.489, 15.065], [6.83, 9.623, 14.518], [5.22, 1.673, 16.506], [3.044, 7.696, 13.383], [7.217, 4.518, 12.78], [6.648, 5.815, 14.223], [3.458, 3.084, 16.753], [0.164, 5.654, 16.609], [3.362, 0.486, 16.606]]}, "run_times": ["melt and quench of 2 cells with the learned potential PET-MAD, 64 runs (155 atoms): 1,972 to 4,486 s each on 4 vCPUs (AMD EPYC, Intel Xeon).", "r²SCAN relaxation in VASP, 128 runs (155 atoms): 1,279 to 12,850 s each on 16 vCPUs (AMD EPYC, Intel Xeon).", "HSE06 single point in VASP, 4 runs (155 atoms): 1,274 to 2,523 s each on 16 vCPUs (AMD EPYC, Intel Xeon)."]}